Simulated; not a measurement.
{"title": "SiCl₄(g) → SiCl₃* + Cl*, at two neighbouring top atoms (bare C and bare C) on otherwise H-covered 4H-SiC(000-1)", "sort": "dissociative adsorption", "process": "epitaxy on 4H-SiC from the vapour, or its doping, pretreatment or contamination", "equation": "SiCl₄(g) → SiCl₃* + Cl*", "surface": "H-covered 4H-SiC(000-1): the face that ends in C. Each dangling bond bears H, except at the reacting site. The site is two neighbouring top atoms (C and C), which are bare. What it costs to uncover a site isn't counted. In the equation, * marks a group on the surface.", "molecules": ["silicon tetrachloride"], "series": [{"series": "dissociative adsorption, as the reaction changes (crystal: 4H-SiC; face: (000-1); cover of the other sites: H; at two neighbouring top atoms (bare C and bare C))", "what_changes": "the reaction", "here": "SiCl₄(g) → SiCl₃* + Cl*"}, {"series": "dissociative adsorption, as the face changes (reaction: SiCl₄(g) → SiCl₃* + Cl*; crystal: 4H-SiC; cover of the other sites: H)", "what_changes": "the face", "here": "(000-1), at two neighbouring top atoms (bare C and bare C)"}], "method": {"slab": "The slab has 8 atomic layers, and was built at the bulk's r²SCAN+rVV10 lattice constants. Its lowest two layers are held, as is the underside's ending of H. The top's reconstruction and cover were chosen, and weren't tested against others. For this record DFT relaxed all but the 36 held atoms of the slab's 118 (Si₄₈C₄₈H₂₂), in a periodic cell of 10.65 by 10.65 Å at 120° (0.98 nm²) that is 27.5 Å high.", "dft": "Plane-wave PAW DFT in our DFT code, with a cutoff of 510 eV (around which the plane waves fade out), a 2×2 mesh of k-points shifted from Γ by 0.5 and 0.5 of a step, Gaussian smearing of 0.02 eV and a dipole correction. Each gas is one molecule in a box, at the same cutoff. Structures were converged on r²SCAN+rVV10's own forces, to 0.03 eV/Å unless a doubt says otherwise, by our optimiser, in which a learned potential only chooses the next point. Each energy is then a single point with a search for lower electronic states, magnetic ones included. The values in HSE06-D3(BJ), rev-vdW-DF2 and RPBE are such single points on r²SCAN+rVV10's structures, and not those methods' own minima or saddles. RPBE has no dispersion term, so can put a state that dispersion binds, as it does a large adsorbed molecule, far too high.", "search": "Paths were searched with the potential PET-MAD (PET-MAD-S 1.6, learned from r²SCAN without spin), with D3(BJ) added. From 2 choices of reacting atoms it relaxed 96 poses with the bonds half made, tried to climb from 2 of them to saddles, and drove the bonds from 10 other starts, and found 10 paths, repeats included. One of the lowest paths was then tried in DFT. Each saddle has a negative curvature in DFT, and was followed down on both sides. A lower path, or another reaction altogether, may exist. Any barrier between the gas and the path's start wasn't searched for in DFT.", "zero_point_terms": "They are harmonic, from the vibrations of 12 atoms at and around the reacting bonds, with all the others held. Each is for r²SCAN+rVV10's own states, and needn't suit a method whose value is between others.", "warnings": "The optimiser's points go through the program's interface for dynamics, which can warn of a trajectory's energy whenever the search jumps to an unrelated structure. A real change of electronic state at a given structure shows against its single point, and is then listed as a doubt."}, "known_errors": ["This sort of step missed our check against measurements. Against 3 measured activation energies of hydrides' and HCl's sticking on Si(001) and Ge(001), with zero-point terms added and the lowest of our mechanisms for each, r²SCAN+rVV10 was off by 0.33 eV on average (98% of their mean size), and too low in each. On the same structures the error was 0.26 eV (77%) in HSE06-D3(BJ), 0.21 eV (62%) in rev-vdW-DF2, 0.19 eV (57%) in RPBE. An apparent activation energy of sticking is only a rough measure of the saddle's energy from the gas.", "In 94 random steps of this kind, a second search with two to four times the tries found a path more than 0.1 eV lower, or one with no barrier, in 6, where barriers averaged 1.0 eV. Six slower ones hadn't ended, and neither search can find a mechanism that wasn't among its routes.", "On our structures, mostly of non-metals, VASP's single points repeated 133 of r²SCAN+rVV10's barriers to 0.008 eV on average (1% of their mean size), and 159 reaction energies to 0.012 eV (1%). A finer k-mesh moved such values by under 0.01 eV on average (under 1%), and by 0.17 eV at most.", "Energies are electronic ones, extrapolated to no smearing, with no zero-point, thermal or entropy terms and no spin–orbit coupling. They hold for this slab and coverage, and the slab's size wasn't varied for this case."], "doubts": ["Some of these results are doubtful; see the notes after them."], "reacting_bonds": {"site_and_mechanism": "SiCl₃ goes to a surface C atom and Cl to the other", "bonds_to_form": ["Si119–C1", "Cl120–C6"], "bonds_to_break": ["Si119–Cl120"]}, "outcome": "One saddle was found on the path.", "values": [{"quantity": "barrier", "definition": "The energy of the saddle less that of the path's start.", "eV": {"r²SCAN+rVV10": 1.14, "HSE06-D3(BJ)": 1.1, "rev-vdW-DF2": 0.73, "RPBE": 1.29}, "agreement": "The slab's 3 methods with dispersion span 0.41 eV, or 36% of r²SCAN+rVV10's value.", "zero_point_term_to_add_eV": {"r²SCAN+rVV10": -0.03}}, {"quantity": "saddle's energy from the gas", "definition": "The energy of the saddle less that of the reactants apart. It's negative where the saddle lies below the gas's level.", "eV": {"r²SCAN+rVV10": 0.74, "HSE06-D3(BJ)": 0.52, "rev-vdW-DF2": 0.35, "RPBE": 1.52}, "agreement": "The slab's 3 methods with dispersion agree on the sign, and span 0.39 eV, or 53% of r²SCAN+rVV10's value. RPBE, without dispersion, has the same sign as r²SCAN+rVV10.", "zero_point_term_to_add_eV": {"r²SCAN+rVV10": -0.02}}, {"quantity": "reverse barrier", "definition": "The energy of the saddle less that of the path's end.", "eV": {"r²SCAN+rVV10": 3.24, "HSE06-D3(BJ)": 3.59, "rev-vdW-DF2": 3.08, "RPBE": 2.74}, "agreement": "The slab's 3 methods with dispersion span 0.51 eV, or 16% of r²SCAN+rVV10's value.", "zero_point_term_to_add_eV": {"r²SCAN+rVV10": -0.06}}, {"quantity": "largest rise", "definition": "Each method's own largest rise from one state to a later one, between the reactants and the products, among the states that it calculated. In r²SCAN+rVV10 it's from the path's start to the saddle.", "eV": {"r²SCAN+rVV10": 1.14, "HSE06-D3(BJ)": 1.1, "rev-vdW-DF2": 0.73, "RPBE": 1.52}, "agreement": "The slab's 3 methods with dispersion span 0.41 eV, or 36% of r²SCAN+rVV10's value.", "zero_point_term_to_add_eV": {"r²SCAN+rVV10": -0.03}}, {"quantity": "adsorption energy", "definition": "The energy of the path's start less that of the reactants apart. It's negative where the gas binds, before it reacts. Only places near the reacting sites were searched.", "eV": {"r²SCAN+rVV10": -0.39, "HSE06-D3(BJ)": -0.58, "rev-vdW-DF2": -0.38, "RPBE": 0.23}, "agreement": "The slab's 3 methods with dispersion agree on the sign, and span 0.20 eV, or 51% of r²SCAN+rVV10's value. RPBE, without dispersion, has the opposite sign to r²SCAN+rVV10.", "zero_point_term_to_add_eV": {"r²SCAN+rVV10": 0.01}}, {"quantity": "reaction energy", "definition": "The energy of the path's end less that of the reactants apart. It's negative where the step releases energy. The product is the minimum in which this path ends, and may not be the lowest.", "eV": {"r²SCAN+rVV10": -2.49, "HSE06-D3(BJ)": -3.07, "rev-vdW-DF2": -2.73, "RPBE": -1.22}, "agreement": "The slab's 3 methods with dispersion agree on the sign, and span 0.58 eV, or 23% of r²SCAN+rVV10's value. RPBE, without dispersion, has the same sign as r²SCAN+rVV10.", "zero_point_term_to_add_eV": {"r²SCAN+rVV10": 0.04}}], "rate_constants": {"about": "log₁₀ of rates in s⁻¹ over one saddle at one site, by harmonic transition-state theory. Each takes its method's energies, and r²SCAN+rVV10's quantum vibrations of the atoms that the zero-point terms cover, with those under 50 cm⁻¹ raised to that. The spread is that of the methods with dispersion. It isn't the whole error, since tunnelling, other paths, anharmonic motion and the other atoms' entropy are left out. None is given where a barrier is too low for the theory, or from a molecule that the method binds by under 3kT. They haven't been checked against measurements, and aren't rates of growth or etching.", "tables": [{"of": "From the gas over the saddle. It's for a free site and an ideal gas at 1 Torr, and holds while adsorbed molecules mostly desorb again. None is given where they would mostly fill the site.", "rates": [{"celsius": 1100, "log10_per_second": {"r²SCAN+rVV10": -0.8, "HSE06-D3(BJ)": 0.0, "rev-vdW-DF2": 0.7, "RPBE": -3.6}, "spread_in_decades": 1.5}, {"celsius": 1350, "log10_per_second": {"r²SCAN+rVV10": -0.2, "HSE06-D3(BJ)": 0.5, "rev-vdW-DF2": 1.0, "RPBE": -2.6}, "spread_in_decades": 1.2}, {"celsius": 1600, "log10_per_second": {"r²SCAN+rVV10": 0.2, "HSE06-D3(BJ)": 0.8, "rev-vdW-DF2": 1.3, "RPBE": -1.9}, "spread_in_decades": 1.1}]}, {"of": "From the path's start over the saddle. The molecule can desorb instead, so this doesn't rank gases by how readily they react.", "rates": [{"celsius": 1100, "log10_per_second": {"r²SCAN+rVV10": 8.3, "HSE06-D3(BJ)": 8.4, "rev-vdW-DF2": 9.7, "RPBE": null}, "spread_in_decades": 1.4}, {"celsius": 1350, "log10_per_second": {"r²SCAN+rVV10": null, "HSE06-D3(BJ)": 9.0, "rev-vdW-DF2": null, "RPBE": null}}, {"celsius": 1600, "log10_per_second": {"r²SCAN+rVV10": null, "HSE06-D3(BJ)": 9.5, "rev-vdW-DF2": null, "RPBE": null}}]}, {"of": "Backwards from the path's end over the saddle.", "rates": [{"celsius": 1100, "log10_per_second": {"r²SCAN+rVV10": 2.4, "HSE06-D3(BJ)": 1.1, "rev-vdW-DF2": 3.0, "RPBE": 4.2}, "spread_in_decades": 1.9}, {"celsius": 1350, "log10_per_second": {"r²SCAN+rVV10": 4.2, "HSE06-D3(BJ)": 3.1, "rev-vdW-DF2": 4.7, "RPBE": 5.8}, "spread_in_decades": 1.6}, {"celsius": 1600, "log10_per_second": {"r²SCAN+rVV10": 5.6, "HSE06-D3(BJ)": 4.6, "rev-vdW-DF2": 6.0, "RPBE": 6.9}, "spread_in_decades": 1.4}]}]}, "states": {"about": "All of these are r²SCAN+rVV10's, unless a key names another method. An atom's number is its place in the cell, and a bonded neighbour is any atom within about 1.3 times the sum of the covalent radii, which at a saddle can be a mere contact. Energies count from the surface before the step, with any arriving gas far away. An imaginary wavenumber is from DFT's curvature along a direction that the optimiser's model gave, so its size is a lower limit. Atoms' moments are Hirshfeld's. A slab's gap and edges are those of the whole thin slab at its k-points, surface states and underside included, so they aren't the material's own. Those points omit Γ, so they can overstate even the slab's gap, and serve only to compare states. Where a molecule has no bound empty level, its LUMO is a state of its box. The dipole is the whole cell's, and is positive where its positive end is on top.", "in_order": [{"state": "the surface before the step", "is": "a minimum", "bonded_neighbours_Å": {"C1": "Si16 1.84, Si23 1.84, Si13 1.84", "C6": "Si16 1.84, Si20 1.84, Si17 1.84"}, "bader_charges_e": {"C1": -2.32, "C6": -2.32}, "moments_muB": {"cell": 2.0, "C1": 0.59, "C6": 0.59, "Si16": 0.11}, "gap_eV": {"r²SCAN+rVV10": 1.25, "HSE06-D3(BJ)": 1.88}, "band_edges_from_the_vacuum_eV": {"r²SCAN+rVV10": {"highest_filled": -4.38, "lowest_empty": -3.13}, "HSE06-D3(BJ)": {"highest_filled": -4.73, "lowest_empty": -2.85}}, "dipole_e_Å": 1.0}, {"state": "the arriving gas", "is": "a molecule of SiCl₄", "lengths_Å": {"Si119–Cl120": 2.02}, "bonded_neighbours_Å": {"Si119": "Cl120 2.02, Cl121 2.02, Cl122 2.02, Cl123 2.02", "Cl120": "Si119 2.02"}, "bader_charges_e": {"Si119": 3.03, "Cl120": -0.76}, "homo_lumo_gap_eV": {"r²SCAN+rVV10": 7.08, "HSE06-D3(BJ)": 7.89}}, {"state": "the path's start", "is": "a minimum", "energy_eV": -0.39, "lengths_Å": {"Si119–C1": 4.17, "Cl120–C6": 3.21, "Si119–Cl120": 2.02}, "bonded_neighbours_Å": {"C1": "Si16 1.84, Si23 1.84, Si13 1.84", "C6": "Si20 1.84, Si16 1.84, Si17 1.84", "Si119": "Cl120 2.02, Cl122 2.02, Cl121 2.02, Cl123 2.02", "Cl120": "Si119 2.02"}, "bader_charges_e": {"C1": -2.31, "C6": -2.31, "Si119": 3.03, "Cl120": -0.76, "sum over the atoms from the gas": -0.01}, "moments_muB": {"cell": 2.0, "C1": 0.58, "C6": 0.58}, "gap_eV": {"r²SCAN+rVV10": 1.26, "HSE06-D3(BJ)": 1.91}, "dipole_e_Å": 0.96}, {"state": "the saddle", "is": "a saddle", "energy_eV": 0.74, "lengths_Å": {"Si119–C1": 3.09, "Cl120–C6": 2.44, "Si119–Cl120": 2.09}, "angles_deg": {"Cl120–Si119–C1": 80, "Si119–Cl120–C6": 122}, "imaginary_wavenumber_per_cm": 319, "bonded_neighbours_Å": {"C1": "Si16 1.81, Si13 1.84, Si23 1.84", "C6": "Si16 1.86, Si17 1.87, Si20 1.87", "Si119": "Cl121 2.03, Cl122 2.03, Cl123 2.08, Cl120 2.09", "Cl120": "Si119 2.09"}, "bader_charges_e": {"C1": -2.69, "C6": -1.99, "Si119": 2.93, "Cl120": -0.67, "sum over the atoms from the gas": -0.02}, "gap_eV": {"r²SCAN+rVV10": 0.48, "HSE06-D3(BJ)": 1.06}, "dipole_e_Å": 0.6}, {"state": "the path's end", "is": "a minimum", "energy_eV": -2.49, "lengths_Å": {"Si119–C1": 1.87, "Cl120–C6": 1.83, "Si119–Cl120": 3.42}, "bonded_neighbours_Å": {"C1": "Si119 1.87, Si16 1.93, Si13 1.93, Si23 1.94", "C6": "Cl120 1.83, Si16 1.88, Si20 1.89, Si17 1.89", "Si119": "C1 1.87, Cl122 2.06, Cl123 2.06, Cl121 2.08", "Cl120": "C6 1.83"}, "bader_charges_e": {"C1": -2.81, "C6": -1.94, "Si119": 2.92, "Cl120": -0.32, "sum over the atoms from the gas": 0.29}, "gap_eV": {"r²SCAN+rVV10": 3.2, "HSE06-D3(BJ)": 3.79}, "dipole_e_Å": 0.44}]}, "structures": {"about": "Positions in Å of the reacting groups and the atoms that hold them, with the vacuum along +z. The slab is periodic in its plane, so two bonded atoms may be printed a cell apart. The minima and saddles are r²SCAN+rVV10's.", "the path's start": "C1 3.55 0.00 15.50; C6 3.55 3.08 15.48; Si13 1.76 0.00 15.06; Si16 4.45 1.54 15.06; Si17 1.76 3.07 15.05; Si20 4.45 4.63 15.05; Si23 4.45 -1.55 15.05; Si119 3.52 0.60 19.63; Cl120 3.51 2.34 18.61; Cl121 1.87 -0.48 19.17; Cl122 5.18 -0.46 19.14; Cl123 3.53 0.97 21.62", "the saddle": "C1 3.55 0.02 15.72; C6 3.56 3.05 15.36; Si13 1.83 0.00 15.10; Si16 4.45 1.44 15.07; Si17 1.73 3.07 15.01; Si20 4.47 4.65 15.03; Si23 4.42 -1.50 15.11; Si119 3.55 0.87 18.69; Cl120 3.51 2.76 17.78; Cl121 1.83 -0.20 18.69; Cl122 5.29 -0.17 18.68; Cl123 3.55 1.60 20.63", "the path's end": "C1 3.55 -0.02 15.85; C6 3.54 3.10 15.61; Si13 1.77 0.00 15.10; Si16 4.45 1.52 15.11; Si17 1.75 3.08 15.02; Si20 4.45 4.64 15.02; Si23 4.44 -1.56 15.08; Si119 3.54 -0.13 17.72; Cl120 3.53 3.27 17.43; Cl121 3.52 -2.02 18.59; Cl122 5.20 0.62 18.69; Cl123 1.89 0.63 18.69"}, "notes_on_the_results": {"doubts": ["The total spin changes between the path's start and the saddle. The crossing between the spin states wasn't calculated, and may lie higher or slow the step."]}, "run_times": ["relaxations with the learned potential PET-MAD and D3(BJ) (118 atoms): 44 s on 8 vCPUs (AMD EPYC).", "r²SCAN+rVV10 relaxation in our DFT code, with the learned potential PET-MAD choosing the steps, 6 runs (118 to 123 atoms): 51 to 364 s each on 16 vCPUs (AMD EPYC).", "r²SCAN+rVV10 single point in our DFT code, with a search for lower electronic states, 9 runs (118 to 123 atoms): 113 to 304 s each on 16 vCPUs (AMD EPYC, Intel Xeon).", "search for the step's paths with the learned potential PET-MAD and D3(BJ) (123 atoms): 1,555 s on 16 vCPUs (AMD EPYC).", "r²SCAN+rVV10 relaxation of a molecule in our DFT code, with the learned potential PET-MAD choosing the steps (5 atoms): 13 s on 8 vCPUs (AMD EPYC).", "r²SCAN+rVV10 single point of a molecule in our DFT code, with a search for lower electronic states (5 atoms): 20 s on 8 vCPUs (AMD EPYC).", "r²SCAN+rVV10 search for saddles and their ends in our DFT code, with the learned potential PET-MAD choosing the steps (123 atoms): 2,020 s on 16 vCPUs (AMD EPYC).", "rev-vdW-DF2 single point of a molecule in our DFT code, with a search for lower electronic states (5 atoms): 12 s on 8 vCPUs (AMD EPYC).", "RPBE single point of a molecule in our DFT code, with a search for lower electronic states (5 atoms): 16 s on 8 vCPUs (Intel Xeon).", "HSE06-D3(BJ) single point of a molecule in our DFT code, with a search for lower electronic states (5 atoms): 14 s on 8 vCPUs (AMD EPYC).", "rev-vdW-DF2 single point in our DFT code, with a search for lower electronic states (118 atoms): 95 s on 16 vCPUs (AMD EPYC).", "RPBE single point in our DFT code, with a search for lower electronic states (118 atoms): 70 s on 16 vCPUs (AMD EPYC).", "HSE06-D3(BJ) single point in our DFT code, with a search for lower electronic states (118 atoms): 18 s on one H100.", "rev-vdW-DF2 single points on 3 structures in our DFT code, with a search for lower electronic states (123 atoms): 518 s on 16 vCPUs (Intel Xeon).", "RPBE single points on 3 structures in our DFT code, with a search for lower electronic states (123 atoms): 403 s on 16 vCPUs (Intel Xeon Platinum 8488C).", "HSE06-D3(BJ) single points on 3 structures in our DFT code, with a search for lower electronic states (123 atoms): 53 s on one H100.", "r²SCAN+rVV10 force constants by finite differences in our DFT code, 4 runs (118 to 123 atoms): 555 to 3,559 s each on 16 vCPUs (AMD EPYC, Intel Xeon).", "r²SCAN+rVV10 force constants by finite differences in our DFT code (5 atoms): 76 s on 8 vCPUs (AMD EPYC)."]}